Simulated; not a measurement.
{"formula": "C24H44Cu2O10", "space_group": "P-1", "property": "band gap", "method": {"name": "HSE06, without phonons or spin–orbit coupling", "program": "dft", "known_error": "In our tests on nine magnetic oxides of copper, HSE06's gap was always wider than the measured one, by 1.4 eV on average."}, "notes": ["Excitations within a partly filled d shell can absorb light far below this gap.", "Coordinates of k are in the reciprocal axes of the conventional cell.", "The remaining notes are on the crystal's structure and ground state.", "r²SCAN binds monovalent Cu in oxides too weakly against divalent Cu and the metal, by about 0.1 eV for each Cu atom in our test against measurement. So it makes Cu₂O unstable against CuO and Cu, though the real one is stable.", "r²SCAN+rVV10 can choose the wrong magnetic order, or give one to a crystal that really has none."], "caution": "The crystal's structure or ground state is in some doubt; see the notes after the results.", "values": {"band_gap_eV": 4.12, "gap_type": "direct", "valence_top_at": "zone-boundary point k = (0, 0.5, 0)", "conduction_bottom_at": "zone-boundary point k = (0, 0.5, 0)", "least_direct_gap_eV": 4.12, "sizes_of_the_largest_moments_within_atomic_spheres_μB": {"Cu": 0.74}}, "structure": {"cell": {"a": 8.854, "b": 9.036, "c": 10.226, "alpha": 87.71, "beta": 68.45, "gamma": 72.55}, "sites": [["Cu", "2i", 0.1215, 0.034, 0.0086], ["H", "2i", 0.0036, 0.4467, 0.5888], ["H", "2i", -0.0293, 0.4938, 0.1299], ["H", "2i", 0.0021, 0.2512, 0.6017], ["H", "2i", 0.0898, 0.9085, 0.5345], ["H", "2i", 0.146, 0.3127, 0.6536], ["H", "2i", 0.1195, 0.3678, 0.1932], ["H", "2i", 0.146, 0.6397, 0.6183], ["H", "2i", 0.1901, 0.4356, 0.0244], ["H", "2i", 0.3119, 0.6608, 0.2525], ["H", "2i", 0.235, 1.0153, 0.5124], ["H", "2i", 0.3139, 0.4642, 0.2643], ["H", "2i", 0.2943, 0.8486, 0.3976], ["H", "2i", 0.2752, 0.0607, 0.2283], ["H", "2i", 0.3237, 0.5571, 0.6669], ["H", "2i", 0.3546, 0.578, 0.4869], ["H", "2i", 0.3939, 0.5357, 0.0975], ["H", "2i", 0.4264, 0.126, 0.8113], ["H", "2i", 0.4427, 0.1481, 0.1572], ["H", "2i", 0.4444, 0.2638, 0.5436], ["H", "2i", 0.4609, 0.2915, 0.3672], ["H", "2i", 0.4968, 0.8985, 0.5766], ["H", "2i", 0.4674, 0.8124, 0.0913], ["C", "2i", 0.0176, 0.3471, 0.6521], ["C", "2i", 0.0821, 0.7505, 0.1156], ["C", "2i", 0.1174, 0.6072, 0.1979], ["C", "2i", 0.0977, 0.4687, 0.1324], ["C", "2i", 0.1878, 0.8681, 0.7555], ["C", "2i", 0.2239, 0.8987, 0.5065], ["C", "2i", 0.2952, 0.5653, 0.2031], ["C", "2i", 0.2787, 0.6323, 0.5938], ["C", "2i", 0.2965, 0.7943, 0.6049], ["C", "2i", 0.3895, 0.0599, 0.1377], ["C", "2i", 0.4776, 0.0985, 0.8946], ["C", "2i", 0.4831, 0.7841, 0.5657], ["O", "2i", 0.0345, 0.8679, 0.8034], ["O", "2i", 0.0452, 0.2235, 0.92], ["O", "2i", 0.1774, 0.8361, 0.094], ["O", "2i", 0.2568, 0.926, 0.8198], ["O", "2i", 0.3359, 0.0997, 0.0213]], "relaxed_in": "r²SCAN+rVV10", "starting_structure": "a measured one from the Crystallography Open Database"}, "ground_state": {"method": "r²SCAN+rVV10", "program": "dft", "energy_above_hull_meV_per_atom": 121, "band_gap_eV": 1.81, "magnetic_order": "antiferromagnetic"}, "notes_on_the_results": {"notes": ["The conduction bands are as low at Γ, to within 0.01 eV.", "The remaining notes are on the crystal's structure and ground state.", "The crystal's relaxation moved far from the starting structure.", "Its volume ends 10% smaller and its cell's b ends 6% shorter than in the measured structure from which it began. The calculation leaves out thermal and zero-point expansion."]}, "run_times": {"this_property": ["HSE06 single point with band energies (80 atoms, 12 k-points, bands at 6 k-points, spin-polarised): 90 s on 32 vCPUs (AMD EPYC)."]}}